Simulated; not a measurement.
{"formula": "TiNb3Cr8", "space_group": "P3m1", "property": "orbital make-up of the electronic states", "method": {"name": "r²SCAN, with Löwdin's projections of the states", "program": "our DFT code", "known_error": "In our tests on 61 crystals, our DFT code and VASP agreed within 0.05 eV on a centre and 1 point on a share nine times in ten, but another choice of orbitals often changes a share by 10 to 60% of itself, and typically moves a centre by 0.1 eV, or by 0.3 for an early metal's d and 0.7 for a metal's p."}, "notes": ["Our DFT code projects the states on free atoms' orbitals, made orthogonal by Löwdin's method, and our own script averages over energy, so counts and shares are approximate.", "A shell's centre is the mean energy of the middle 80% of its filled states, over all its element's atoms, and its marks are the means around their 10% and 90% points. Its count includes its share of the bonds, so a formally empty shell has one too.", "Energies are from the Fermi level, and states are counted down to −17 eV. A shell may have gaps between its marks, so its centre is a mean and needn't be a level. Weight in a distant band can pull a mark far out, and the centre too.", "Densities of states are of both spins, and are converged to about 5%, except beside narrow peaks and in dips. Those at the Fermi level are averaged over about 0.1 eV, so beside a steep edge they take in its tail.", "The rest of the states lies in shells that aren't named, such as most elements' outer s, or in no orbital, as between the atoms. Most metals' empty p shells aren't projected on, so their neighbours' counts and shares take in part of that weight.", "The remaining notes are on the crystal's structure and ground state.", "r²SCAN puts the magnetic metals Cr, Fe and Co too low in energy beside many of their compounds, so one that has been made can seem unstable, most of all where that element is among its competing phases."], "caution": "The crystal's structure or ground state is in some doubt; see the notes after the results.", "values": {"filled_shells": {"Ti 3d": {"electrons_per_atom": 2.7, "centre_eV": -1.77, "lower_mark_eV": -3.7, "upper_mark_eV": -0.7}, "Nb 4d": {"electrons_per_atom": 4.2, "centre_eV": -2.33, "lower_mark_eV": -4.1, "upper_mark_eV": -0.9}, "Cr 3d": {"electrons_per_atom": 5.2, "centre_eV": -2.03, "lower_mark_eV": -3.7, "upper_mark_eV": -0.7}}, "states_at_the_fermi_level_per_eV_per_atom": 0.63, "mean_states_per_eV_per_atom_in_ranges_from_the_fermi_level": {"−1.5 to 0 eV": 1.06, "−0.3 to 0 eV": 0.51, "0 to 0.3 eV": 1.1, "0 to 1.5 eV": 1.3}, "shares_at_the_fermi_level_percent": {"Cr 3d": 70, "Nb 4d": 17, "Ti 3d": 5, "the rest": 8}, "states_at_the_fermi_level_per_eV_per_atom_of_its_element": {"Ti 3d": 0.4, "Nb 4d": 0.42, "Cr 3d": 0.66}}, "structure": {"cell": {"a": 4.865, "c": 8.011}, "sites": [["Ti", "1a", 0, 0, 0], ["Nb", "1a", 0, 0, 0.3773], ["Nb", "1b", "1/3", "2/3", 0.4988], ["Nb", "1b", "1/3", "2/3", 0.8809], ["Cr", "1c", "2/3", "1/3", 0.4392], ["Cr", "1c", "2/3", "1/3", 0.9386], ["Cr", "3d", 0.4974, 0.5026, 0.1879], ["Cr", "3d", 0.8366, 0.1634, 0.6904]], "relaxed_in": "r²SCAN", "starting_structure": "a calculated one from the Alexandria database"}, "ground_state": {"method": "r²SCAN", "program": "our DFT code", "energy_above_hull_meV_per_atom": 140, "magnetic_order": "ferrimagnetic", "kind_of_order_is_decided_in_this_method": false}, "notes_on_the_results": {"notes": ["Within 1.5 eV of the Fermi level the density of states, per eV and atom and averaged over about 0.1 eV, is highest (2.11) at the lower end of that range. Within 1.5 eV of the Fermi level it is lowest (0.47) at −0.10 eV.", "The remaining notes are on the crystal's structure and ground state.", "DFT often gives a metal weak moments that the real one lacks, so this one's may not be real."]}, "run_times": {"this_property": ["Our DFT code, r²SCAN single point with density of states (12 atoms, 405 k-points, 2,048-point k-mesh for the density of states, spin-polarised): 1.8 min on 16 vCPUs (AMD EPYC)."]}}